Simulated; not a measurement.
{"formula": "La6MgCo2", "space_group": "Immm", "property": "magnetic ground state among collinear orders", "method": {"name": "r²SCAN", "program": "dft", "known_error": "On metals of V to Ni other than oxides and halides in our tests, it told rightly whether a magnet has a net moment or is an antiferromagnet in 82 of 96, made strong magnets' net moments 14% too large on average, and gave moments to 13 of 22 that have no magnetic order. Its competing phases and elements may have used any of our builds. Put on one zero, their energies agreed within 0.13 meV per atom in nine of ten, but about one magnetic run in fifty ended in another state."}, "notes": ["r²SCAN puts the magnetic metals Cr, Fe and Co too low in energy beside many of their compounds, so one that has been made can seem unstable, most of all where that element is among its competing phases."], "structure": {"cell": {"a": 9.499, "b": 10.555, "c": 10.572}, "sites": [["La", "8l", 0, 0.2069, 0.2211], ["La", "8m", 0.3183, 0, 0.3282], ["La", "8n", 0.3014, 0.1723, 0], ["Mg", "2a", 0, 0, 0], ["Mg", "2c", 0.5, 0.5, 0], ["Co", "4g", 0, 0.2725, 0], ["Co", "4j", 0.5, 0, 0.1501]], "relaxed_in": "r²SCAN", "starting_structure": "a calculated one from the Alexandria database"}, "values": {"magnetic_order": "none", "kind_of_order_is_decided_in_this_method": true, "net_moment_μB_per_formula_unit": 0.0}, "ground_state": {"method": "r²SCAN", "program": "dft", "energy_above_hull_meV_per_atom": 31}, "notes_on_the_results": {"notes": ["No lower state came from starting with parallel or opposed spins."]}}